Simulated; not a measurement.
{"formula": "VCrSi4", "space_group": "C2/m", "property": "electric field gradients and quadrupole couplings", "method": {"name": "r²SCAN", "program": "dft", "known_error": "In our tests on 74 crystals, 83 quadrupole couplings of various elements lay typically 10% from the measured ones, and within 25% four times in five, though small ones can be far off."}, "notes": ["The gradients are for atoms at rest. Vzz is the tensor's principal value of largest size. A coupling is the size of eQVzz/h, for the isotope's tabulated quadrupole moment Q (Stone, IAEA, INDC(NDS)-0833, 2021). A site's number counts its element's sites in the structure's order.", "The remaining notes are on the crystal's structure and ground state.", "r²SCAN puts the magnetic metals Cr, Fe and Co too low in energy beside many of their compounds, so one that has been made can seem unstable, most of all where that element is among its competing phases."], "caution": "Some of these results are doubtful; see the notes after them.", "values": {"sites": {"V": {"Vzz_1e21_V_per_m2": -3.35, "asymmetry": 0.48, "Vzz_axis": "towards a neighbouring Si", "isotope": "51V", "quadrupole_coupling_size_MHz": 4.22, "highest_NQR_line_MHz": 0.882}, "Cr": {"Vzz_1e21_V_per_m2": -3.15, "asymmetry": 0.3, "isotope": "53Cr", "quadrupole_coupling_size_MHz": 11.4, "highest_NQR_line_MHz": 5.8}, "Si1": {"Vzz_1e21_V_per_m2": -1.72, "asymmetry": 0.03}, "Si2": {"Vzz_1e21_V_per_m2": -1.01, "asymmetry": 0.54}}}, "structure": {"cell": {"a": 8.217, "b": 3.063, "c": 6.214, "beta": 112.17}, "sites": [["V", "2a", 0, 0, 0], ["Cr", "2c", 0, 0, 0.5], ["Si", "4i", 0.3357, 0, 0.1721], ["Si", "4i", 0.3372, 0, 0.6645]], "relaxed_in": "r²SCAN", "starting_structure": "a calculated one from the Alexandria database"}, "ground_state": {"method": "r²SCAN", "program": "dft", "energy_above_hull_meV_per_atom": 44, "magnetic_order": "none"}, "notes_on_the_results": {"notes": ["By Löwdin's projections, V's d orbitals hold 4.27 electrons, and dxy + dx²−y² − (dxz + dyz)/2 − dz² is −0.11, with z along the axis of Vzz. These counts move charge from anions to cations, so they compare only between sites with like neighbours, and to about 0.03 electron. A positive imbalance makes Vzz more positive, but uneven p orbitals, which aren't counted, often outweigh it.", "At Cr, Si1 and Si2, a coarser mesh of k-points may change the gradient by up to a quarter, or by 0.04 × 10²¹ V/m² where it is small.", "The remaining notes are on the crystal's structure and ground state.", "Another structure of this formula, one from the Materials Project in space group P2, lies 21 meV per atom below the crystal."]}, "run_times": {"this_property": ["r²SCAN single point with electric field gradients, 2 runs (6 atoms): 17 s (2,904 k-points) and 28 s (5,880 k-points) on 16 vCPUs (Intel Xeon).", "r²SCAN single point (6 atoms, 1,440 k-points): 45 s on 4 vCPUs (Intel Xeon).", "Together these used 15 vCPU-minutes."]}}